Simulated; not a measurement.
{"formula": "MgTaPd4", "space_group": "C2/m", "property": "Bader charges", "method": {"name": "r²SCAN, with Bader's analysis of the density", "program": "our DFT code", "known_error": "In our tests on over 100 crystals, our DFT code's and VASP's mean charges of an element differed by 0.01 e in the median, and by about 0.3 e at most, in perchlorates, where our DFT code's match a calculation with all the electrons."}, "notes": ["Sites are numbered by element in the order of the structure's list, and are given only where an element's atoms differ by 0.05 e or more.", "A Bader charge is not an oxidation state: in a salt it's usually smaller, and in an alloy it also counts how the atoms share the space.", "Our own script averages the atoms' charges, and gives any maximum of the density on a bond between two like atoms of a non-metal or metalloid to those atoms.", "Electrons between the atoms, as in an electride, count as an atom's unless the density has a maximum there.", "The values leave out spin–orbit coupling."], "structure": {"cell": {"a": 9.381, "b": 2.871, "c": 7.567, "beta": 113.85}, "sites": [["Mg", "2a", 0, 0, 0], ["Ta", "2c", 0, 0, 0.5], ["Pd", "4i", 0.3336, 0, 0.6654], ["Pd", "4i", 0.3378, 0, 0.1695]], "relaxed_in": "r²SCAN", "starting_structure": "a calculated one from the Alexandria database"}, "values": {"mean_charges_e": {"Mg": 1.59, "Ta": 1.36, "Pd": -0.74}, "charges_of_unlike_sites_e": {"Pd1": -0.7, "Pd2": -0.78}, "mean_basin_volumes_Å3": {"Mg": 5.5, "Ta": 13.6, "Pd": 18.5}}, "ground_state": {"method": "r²SCAN", "program": "our DFT code", "energy_above_hull_meV_per_atom": 87, "magnetic_order": "none"}, "run_times": {"this_property": ["Our DFT code, r²SCAN single point with Bader charges (6 atoms, 972 k-points): 36 s on 4 vCPUs (Intel Xeon)."]}}